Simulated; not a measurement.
{"formula": "RbCd(CO3)F", "space_group": "P-6m2", "property": "band gap", "method": {"name": "HSE06, without phonons or spin–orbit coupling, but for the values that name the coupling", "program": "dft", "known_error": "In our tests on 31 oxides and halides of Zn, Cd, Ga, In, Ge, Sn or Sb, HSE06's gap was nearly always narrower than the measured one, by 0.55 eV on average."}, "caution": "The crystal's structure or ground state is in some doubt; see the notes after the results.", "structure": {"cell": {"a": 5.086, "c": 4.561}, "sites": [["Rb", "1a", 0, 0, 0], ["Cd", "1d", "1/3", "2/3", 0.5], ["C", "1f", "2/3", "1/3", 0.5], ["O", "3k", 0.8122, 0.1878, 0.5], ["F", "1c", "1/3", "2/3", 0]], "relaxed_in": "r²SCAN", "starting_structure": "a calculated one from the Materials Cloud three-dimensional crystals database, as copied in the data set Massive Atomic Diversity"}, "values": {"band_gap_eV": 3.58, "gap_type": "direct", "valence_top_at": "Γ", "conduction_bottom_at": "Γ", "least_direct_gap_eV": 3.58, "band_gap_with_spin_orbit_eV": 3.58}, "measured": ["Measured: optical gap 5.05 eV (powder, diffuse reflectance)."], "ground_state": {"method": "r²SCAN", "program": "dft", "energy_above_hull_meV_per_atom": 43, "band_gap_eV": 2.43, "magnetic_order": "none"}, "notes_on_the_results": {"notes": ["The valence bands are as high at A, to within 0.01 eV.", "Spin–orbit coupling doesn't change the gap in r²SCAN on this structure, and so is taken not to change HSE06's.", "The remaining notes are on the crystal's structure and ground state.", "The crystal lies 43 meV per atom above another structure of this formula, a measured one (COD 4003214) in space group P-6c2."]}, "run_times": {"this_property": ["HSE06 single point with band energies (7 atoms, 5×5×5 k-mesh, bands at 5 k-points): 13 s on 16 vCPUs (AMD EPYC).", "r²SCAN+SOC single point with band energies (7 atoms, 5×5×5 k-mesh, with a search for the band edges over many further k-points): 9 s on 16 vCPUs (AMD EPYC).", "Together these used 5.9 vCPU-minutes.", "Of these, the runs added for a study of the band edges with spin–orbit coupling (methods run: r²SCAN+SOC) used 2.4 vCPU-minutes.", "A calculation may also rest on runs that weren't added for it."]}}